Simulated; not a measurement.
{"formula": "V2IrPd3", "space_group": "Pmm2", "property": "orbital make-up of the electronic states", "method": {"name": "r²SCAN, with Löwdin's projections of the states", "program": "our DFT code", "known_error": "In our tests on 61 crystals, our DFT code and VASP agreed within 0.05 eV on a centre and 1 point on a share nine times in ten, but another choice of orbitals often changes a share by 10 to 60% of itself, and typically moves a centre by 0.1 eV, or by 0.3 for an early metal's d and 0.7 for a metal's p."}, "notes": ["Our DFT code projects the states on free atoms' orbitals, made orthogonal by Löwdin's method, and our own script averages over energy, so counts and shares are approximate.", "A shell's centre is the mean energy of the middle 80% of its filled states, over all its element's atoms, and its marks are the means around their 10% and 90% points. Its count includes its share of the bonds, so a formally empty shell has one too.", "Energies are from the Fermi level, and states are counted down to −12 eV, or −17 for V 3d. A shell may have gaps between its marks, so its centre is a mean and needn't be a level. Weight in a distant band can pull a mark far out, and the centre too.", "Densities of states are of both spins, and are converged to about 5%, except beside narrow peaks and in dips. Those at the Fermi level are averaged over about 0.1 eV, so beside a steep edge they take in its tail.", "The rest of the states lies in shells that aren't named, such as most elements' outer s, or in no orbital, as between the atoms. Most metals' empty p shells aren't projected on, so their neighbours' counts and shares take in part of that weight.", "These states are calculated without spin–orbit coupling, which would split Ir 5d.", "The remaining notes are on the crystal's structure and ground state.", "r²SCAN can give a metal moments that are too large, or that the real one lacks, and can choose the wrong order."], "caution": "The crystal's structure or ground state is in some doubt; see the notes after the results.", "structure": {"cell": {"a": 2.746, "b": 3.722, "c": 8.362}, "sites": [["V", "1a", 0, 0, 0], ["V", "1d", 0.5, 0.5, 0.4842], ["Ir", "1a", 0, 0, 0.3398], ["Pd", "1a", 0, 0, 0.6622], ["Pd", "1d", 0.5, 0.5, 0.1596], ["Pd", "1d", 0.5, 0.5, 0.837]], "relaxed_in": "r²SCAN", "starting_structure": "a calculated one from the Open Quantum Materials Database"}, "values": {"filled_shells": {"V 3d": {"electrons_per_atom": 3.8, "centre_eV": -1.9, "lower_mark_eV": -4.8, "upper_mark_eV": -0.3}, "Ir 5d": {"electrons_per_atom": 8.0, "centre_eV": -3.09, "lower_mark_eV": -5.4, "upper_mark_eV": -0.7}, "Pd 4d": {"electrons_per_atom": 9.2, "centre_eV": -3.38, "lower_mark_eV": -5.2, "upper_mark_eV": -1.2}}, "states_at_the_fermi_level_per_eV_per_atom": 0.73, "mean_states_per_eV_per_atom_in_ranges_from_the_fermi_level": {"−1.5 to 0 eV": 1.16, "−0.3 to 0 eV": 0.82, "0 to 0.3 eV": 0.65, "0 to 1.5 eV": 0.85}, "shares_at_the_fermi_level_percent": {"V 3d": 56, "Pd 4d": 21, "Ir 5d": 9, "the rest": 14}, "states_at_the_fermi_level_per_eV_per_atom_of_its_element": {"V 3d": 1.23, "Ir 5d": 0.41, "Pd 4d": 0.3}}, "ground_state": {"method": "r²SCAN", "program": "our DFT code", "energy_above_hull_meV_per_atom": 78, "magnetic_order": "antiferromagnetic", "kind_of_order_is_decided_in_this_method": false}, "notes_on_the_results": {"notes": ["Within 1.5 eV of the Fermi level the density of states, per eV and atom and averaged over about 0.1 eV, is highest (1.39) at −1.30 eV. Within 1.5 eV of the Fermi level it is lowest (0.62) at +0.10 eV.", "The remaining notes are on the crystal's structure and ground state.", "The magnetic order is undecided, since the lowest states are too close to rank with confidence."]}, "run_times": {"this_property": ["Our DFT code, r²SCAN single point with density of states (24 atoms, 175 k-points, 864-point k-mesh for the density of states, spin-polarised): 2.8 min on 16 vCPUs (AMD EPYC)."]}}